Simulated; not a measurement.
{"formula": "BaGaBi3", "space_group": "Pmn2_1", "property": "optical response and colour of a metal", "method": {"name": "r²SCAN+rVV10", "program": "dft", "known_error": "In our tests on 21 metals, its reflectance near 633 nm missed the measured one by 4 percentage points in the median, but by 19 to 28 in copper, TiN and AuAl₂, and in an earlier test by 38 in VN."}, "notes": ["The spectrum is that of independent particles, without local fields or spin–orbit coupling. The free electrons' damping isn't calculated, but taken as 0.1 eV. The transitions between bands are smeared by 0.1 eV, and their lifetimes, which would smooth peaks and dips, are left out.", "A reflectance is a flat surface's at normal incidence, and the colour is that of its mirror reflection in daylight. They and ε are means over polarisations. The film is free-standing and has that mean ε, and the sunlight is AM1.5G. The sphere is far smaller than the wavelength, and a value for a range is a mean over photon energy. The dip is the lowest clear local minimum from 390 to 750 nm, and its place is only rough.", "The lowest plasmon is taken as the first energy at which ε₁ rises through zero with an ε₂ under 2, or under 5 if that zero is sharp. The strongest peak of energy loss can lie far higher. Over 8 eV ε₁ often grazes zero, so the plasmon can be many eV wide, and another zero could have counted. Its energy hasn't been tested against measurement."], "values": {"unscreened_plasma_energy_of_free_electrons_eV": 3.0, "least_unscreened_plasma_energy_over_polarisations_eV": 2.67, "polarisation_of_plasmon_and_onset": "along a", "lowest_plasmon_eV": 10.96, "interband_onset_eV": null, "reflectance_percent": {"450 nm": 51, "550 nm": 50, "633 nm": 50, "650 nm": 51}, "permittivity_at_633_nm": {"ε1": -0.12, "ε2": 15}, "dip_in_reflectance": {"wavelength_nm": 600, "reflectance_percent": 49}, "interband_ε2": {"0.5 eV": 62, "0.75 eV": 59, "1 eV": 37, "1.25 eV": 30, "1.5 eV": 26, "2 eV": 15, "3 eV": 15, "5 eV": 5.8}, "plasmonic_quality_−ε1/ε2_at_633_nm": 0.01, "colour_CIELAB": {"L*": 76, "a*": -1, "b*": 0, "C*": 1}, "sunlight_absorbed_by_an_opaque_piece_percent": 43, "daylight_through_a_10_nm_film_percent": 27, "width_of_hyperbolic_range_eV": 0.0, "absorption_of_a_small_sphere_in_water_um2_per_um3": {"400 to 700 nm": 15, "700 to 1350 nm": 5.7}, "mean_interband_ε2_from_800_to_2500_nm": 41}, "structure": {"cell": {"a": 6.943, "b": 7.071, "c": 6.796}, "sites": [["Ba", "2a", 0, 0.2178, 0], ["Ga", "2a", 0, 0.6074, 0.3289], ["Bi", "2a", 0, 0.8873, 0.6178], ["Bi", "4b", 0.2489, 0.3043, 0.4875]], "relaxed_in": "r²SCAN+rVV10", "starting_structure": "a calculated one from the Alexandria database"}, "ground_state": {"method": "r²SCAN+rVV10", "program": "dft", "energy_above_hull_meV_per_atom": 144, "magnetic_order": "none"}, "notes_on_the_results": {"notes": ["The free electrons' plasma energy is 3.00 eV (3.4 along a, 2.7 along b and 2.9 along c). The plasmon is given for light polarised along a, where the crystal conducts best. That polarisation's ε₁ first rises through zero at 0.54 eV, but with an ε₂ of 68 that is too damped to count as a plasmon. The lowest zero that is sharp, or has little loss, is the plasmon at 10.96 eV.", "For light polarised along a, the ε₂ of the transitions between bands is already over 1 at 0.3 eV, the lowest energy that is looked at, so no onset is given. A clear window, in which it stays under 1 just above the plasmon, is looked for only where the plasmon lies under 5 eV.", "At 633 nm, by axis, ε is −6.9 + 18i along a, 1.8 + 15i along b and 4.7 + 13i along c. Depending on the polarisation, it reflects 61% along a, 47% along b and 41% along c, a contrast of 19 points by the unrounded values.", "The absorption of a small sphere of it in water has no strong, clear peak between 0.5 and 5 eV, but rises to 85 μm² per μm³ by 5 eV. The sphere's plasmon needs ε₁ near −3.5 and a small ε₂.", "From 1.73 eV to 3.32 eV, ε₁ is negative for one polarisation and positive for another, and that is the widest of several such stretches. But to count as hyperbolic it has to be larger in size than ε₂ in both, and no such range is 0.05 eV wide. Within that stretch it comes nearest at 1.96 eV, where ε is −6.8 + 18i along a, 1.8 + 15i along b and 4.7 + 13i along c."]}, "run_times": {"this_property": ["r²SCAN+rVV10 single point with independent-particle optics (10 atoms, 200 k-points, 100-point k-mesh for the optics, 169 bands, k·p interpolation between the k-points): 48 s on 16 vCPUs (AMD EPYC)."]}}